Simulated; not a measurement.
{"formula": "Mn2FeWO6", "space_group": "P1", "property": "phonon spectrum", "method": {"name": "harmonic phonons by finite displacements in r²SCAN+U", "program": "The DFT code for the forces and phonopy 4.13 for the dynamical matrices, with our own scripts for the force constants, their interpolation and the sums", "known_error": "In our tests of r²SCAN on magnetic insulators, mostly with a U, the highest optical frequency at Γ, without any longitudinal shift, was typically 1% from the measured one and at worst 35% (17 crystals), and the entropy, which lacks the spins' part, up to 22% too low (4). Those tests had phonopy's usual interpolation, and not this one, which hasn't been tested against measurement. It's least sure for the softest sound waves, which it can make too stiff or too soft, and so for the displacements, above all in layers, chains or molecules."}, "notes": ["The force constants are from frozen waves at 8 distinct wavevectors, on a superlattice that is at least 10 Å across.", "The LO–TO splitting is from Born charges and ε∞ found by perturbation theory with PBEsol+U, on the crystal as relaxed in PBEsol+U, with a U of 3.5 eV on Fe, 3.9 eV on Mn and 6.2 eV on W, so the longitudinal modes and the highest frequency are less sure than the rest.", "The optical frequencies at Γ are without the shift of the longitudinal modes.", "The sums over the modes are given whether or not the crystal survives to each temperature, and leave out anharmonicity, thermal expansion and the spins' part.", "An instability between the calculated wavevectors could be missed, as could a weak one to a uniform strain.", "The Debye temperature is that of a Debye spectrum with the same mean frequency, and can lie far from the usual one, which rests on the sound waves.", "Wavevectors q are in the reciprocal axes of the conventional cell.", "The values leave out spin–orbit coupling.", "The remaining notes are on the crystal's structure and ground state.", "In our tests on oxides, the gap in r²SCAN with a U missed measured ones by 0.5 eV on average, and was about as often too wide as too narrow.", "With spin–orbit coupling a gap in r²SCAN+U is usually too narrow, so it needn't be nearer the real one than the gap without.", "r²SCAN+U can choose the wrong magnetic order, or give one to a crystal that really has none.", "With a U, an order of the d orbitals can distort a crystal far more than it really does."], "caution": "Some of these results are doubtful; see the notes after them.", "values": {"has_imaginary_modes": false, "highest_frequency_cm-1": 791, "optical_frequencies_at_gamma_cm-1": [105, 151, 161, 168, 183, 186, 197, 204, 215, 223, 237, 268, 281, 291, 342, 346, 357, 376, 445, 457, 479, 537, 557, 570, 615, 623, 785], "highest_longitudinal_frequency_at_gamma_cm-1": 791, "frequencies_at_zone_boundary_cm-1": {"q = (1/2, 0, 1/2)": [70, 88, 104, 116, 122, 138, 160, 175, 185, 186, 201, 214, 244, 265, 293, 295, 305, 343, 354, 383, 418, 439, 462, 524, 545, 556, 575, 641, 702, 780], "q = (0, 0, 1/2)": [71, 83, 96, 110, 123, 129, 170, 196, 199, 215, 222, 232, 242, 253, 270, 295, 315, 350, 361, 374, 404, 441, 445, 511, 532, 547, 621, 625, 698, 788], "q = (0, 1/2, 0)": [72, 90, 101, 123, 128, 136, 160, 169, 183, 188, 201, 214, 241, 266, 299, 300, 305, 342, 347, 384, 415, 453, 467, 496, 531, 564, 588, 645, 696, 780], "q = (1/2, 0, 0)": [76, 81, 86, 112, 118, 143, 172, 181, 191, 199, 210, 221, 248, 259, 271, 287, 300, 334, 352, 355, 410, 438, 458, 528, 537, 547, 587, 645, 718, 784], "q = (1/2, 1/2, 1/2)": [77, 96, 100, 109, 121, 134, 159, 168, 176, 202, 208, 223, 242, 257, 285, 304, 312, 337, 351, 402, 416, 452, 466, 512, 527, 562, 577, 648, 704, 777], "q = (1/2, 1/2, 0)": [78, 79, 90, 114, 119, 145, 171, 181, 191, 206, 211, 223, 248, 254, 263, 284, 299, 331, 344, 374, 409, 450, 464, 520, 525, 551, 583, 649, 716, 785], "q = (0, 1/2, 1/2)": [80, 82, 89, 107, 123, 148, 175, 186, 195, 204, 211, 218, 238, 265, 266, 283, 312, 329, 352, 368, 403, 455, 460, 523, 531, 546, 583, 650, 710, 782]}, "dispersion_cm-1": {"(ζ, 0, 0)": {"ζ = 0": [0, 0, 0, 105, 153, 162, 169, 184, 187, 197, 215, 219, 229, 238, 269, 287, 293, 342, 347, 375, 425, 445, 472, 516, 543, 557, 584, 615, 721, 785], "ζ = 1/4*": [46, 54, 94, 110, 137, 148, 162, 180, 189, 195, 207, 223, 243, 252, 272, 292, 302, 321, 353, 365, 418, 444, 464, 521, 542, 552, 585, 629, 719, 787], "ζ = 1/2": [76, 81, 86, 112, 118, 143, 172, 181, 191, 199, 210, 221, 248, 259, 271, 287, 300, 334, 352, 355, 410, 438, 458, 528, 537, 547, 587, 645, 718, 784]}, "(0, ζ, 0)": {"ζ = 0": [0, 0, 0, 106, 151, 163, 169, 183, 187, 200, 212, 216, 235, 243, 270, 283, 298, 342, 357, 375, 412, 457, 463, 509, 539, 559, 589, 623, 704, 788], "ζ = 1/4*": [55, 62, 98, 108, 139, 145, 164, 175, 185, 194, 209, 225, 236, 255, 284, 294, 301, 328, 367, 372, 415, 453, 465, 501, 535, 559, 586, 631, 704, 787], "ζ = 1/2": [72, 90, 101, 123, 128, 136, 160, 169, 183, 188, 201, 214, 241, 266, 299, 300, 305, 342, 347, 384, 415, 453, 467, 496, 531, 564, 588, 645, 696, 780]}, "(0, 0, ζ)": {"ζ = 0": [0, 0, 0, 106, 152, 162, 172, 183, 186, 202, 214, 223, 237, 257, 268, 283, 337, 346, 357, 370, 381, 446, 458, 510, 537, 557, 615, 622, 682, 791], "ζ = 1/4*": [44, 50, 93, 101, 129, 144, 164, 190, 197, 212, 216, 231, 244, 254, 270, 288, 324, 347, 363, 375, 392, 440, 452, 510, 534, 552, 618, 623, 689, 791], "ζ = 1/2": [71, 83, 96, 110, 123, 129, 170, 196, 199, 215, 222, 232, 242, 253, 270, 295, 315, 350, 361, 374, 404, 441, 445, 511, 532, 547, 621, 625, 698, 788]}}, "density_of_states": {"bin_width_cm-1": 40, "percent_of_modes": [0, 4, 9, 8, 10, 10, 7, 9, 6, 4, 3, 7, 3, 6, 4, 2, 2, 3, 0, 3]}, "mean_frequency_cm-1": 329, "mean_frequency_by_element_cm-1": {"Mn": 185, "Fe": 195, "W": 181, "O": 424}, "debye_temperature_of_the_mean_frequency_K": 631, "widest_gap_cm-1": 47, "branch_groups": [{"branches": 21, "range_cm-1": [0, 426], "kinetic_energy_percent": {"O": 45, "Mn": 28, "Fe": 14, "W": 13}}, {"branches": 2, "range_cm-1": [438, 479], "kinetic_energy_percent": {"O": 94}}, {"branches": 5, "range_cm-1": [485, 661], "kinetic_energy_percent": {"O": 96}}, {"branches": 1, "range_cm-1": [682, 729], "kinetic_energy_percent": {"O": 93}}, {"branches": 1, "range_cm-1": [776, 791], "kinetic_energy_percent": {"O": 99}}], "zero_point_energy_meV_per_atom": 61.2, "vibrational_free_energy_meV_per_atom": {"50 K": 61, "100 K": 59, "200 K": 49, "298 K": 31, "600 K": -62, "1000 K": -241}, "vibrational_entropy_J_per_K_mol_atoms": {"50 K": 1.4, "100 K": 5.5, "200 K": 14.1, "298 K": 21.3, "600 K": 36.6, "1000 K": 48.8}, "isochoric_heat_capacity_J_per_K_mol_atoms": {"50 K": 3.3, "100 K": 8.8, "200 K": 16.1, "298 K": 19.7, "600 K": 23.3, "1000 K": 24.3}, "isochoric_specific_heat_at_298_K_J_per_g_K": 0.443, "mean_on_site_force_constant_N_per_m": {"Mn": 139, "Fe": 146, "W": 584, "O": 200}, "rms_displacement_along_one_axis_at_298_K_Å": {"Mn": 0.089, "Fe": 0.079, "W": 0.064, "O": 0.086}, "rms_displacement_along_one_axis_at_0_K_Å": {"Mn": 0.046, "Fe": 0.043, "W": 0.028, "O": 0.057}, "rms_displacement_by_axis_at_298_K_Å": {"Mn": {"a": 0.081, "b": 0.083, "c": 0.097}, "Fe": {"a": 0.073, "b": 0.076, "c": 0.085}, "W": {"a": 0.063, "b": 0.065, "c": 0.065}, "O": {"a": 0.081, "b": 0.083, "c": 0.089}}}, "structure": {"cell": {"a": 5.286, "b": 5.292, "c": 5.53, "alpha": 117.43, "beta": 91.47, "gamma": 119.3}, "sites": [["Mn", "1a", 0, 0, 0], ["Mn", "1a", 0.4925, 0.9879, 0.4834], ["Fe", "1a", 0.7721, 0.546, 0.3276], ["W", "1a", 0.2813, 0.5623, 0.8448], ["O", "1a", 0.0815, 0.7247, 0.1225], ["O", "1a", 0.1635, 0.7041, 0.6335], ["O", "1a", 0.399, 0.4705, 0.1296], ["O", "1a", 0.5326, 0.4598, 0.6458], ["O", "1a", 0.6447, 0.0334, 0.1155], ["O", "1a", 0.9291, 0.1088, 0.6478]], "relaxed_in": "r²SCAN+U (U = 1.7 eV on Mn, 2.5 eV on Fe and 3 eV on W)", "starting_structure": "a calculated one from the Materials Project"}, "ground_state": {"method": "r²SCAN+U", "program": "dft", "energy_above_hull_meV_per_atom": 33, "magnetic_order": "antiferromagnetic"}, "notes_on_the_results": {"notes": ["For the interpolation, each force constant, apart from the dipoles' part, which is summed by Ewald's method, is shared among its pair's periodic images, with weights that fall as the seventh power of their distance, and the shares are then adjusted to meet Born and Huang's conditions of rotational invariance and zero stress. That leaves the modes at the superlattice's own wavevectors as they were calculated.", "The zone's boundary is listed only where a wave doubles the cell. The softest mode there has 49% of its kinetic energy on W, 35% on Mn and 13% on O. Mn moves furthest.", "The forces are those of its calculated antiferromagnetic order at 0 K.", "Its d or f orbitals are ordered, and how its modes split depends on which of their states the search found.", "The dispersion's lines are in the reciprocal axes of the conventional cell, and run from Γ up to the wave that doubles the primitive cell. A point with * is interpolated, which is least sure for the lowest branches, and can make a real mode imaginary, or an imaginary one real. At ζ = 0 the longitudinal modes have their shift for that direction.", "The remaining notes are on the crystal's structure and ground state.", "The crystal's relaxation began in space group R3 with 10 atoms in the primitive cell, and didn't keep that symmetry.", "The lowest calculated mixture of competing phases rests on the fitted energy of Fe, with which that metal's compounds are usually off by 0.1 eV for each of its atoms, and seldom by over 0.3. Alloys and other metal-rich compounds of Fe are left out in r²SCAN+U, and one of them might lower the mixture."]}, "run_times": {"this_property": ["r²SCAN+U single point, 280 runs (spin-polarised): from 23 s (20 atoms, 108 k-points) to 3.0 min (40 atoms, 54 k-points) on 16 vCPUs, summing to 4.7 h.", "PBEsol+U single point, 3 runs (20 atoms, spin-polarised): from 13 s (60 k-points) to 34 s (196 k-points) on 16 vCPUs (AMD EPYC), summing to 63 s.", "PBEsol+U single point, 2 runs (20 atoms, 24 k-points, spin-polarised, light settings): 12 to 19 s each on 4 vCPUs (AMD EPYC).", "PBEsol+U search for the lowest filling of the orbitals, 2 runs (20 atoms, 12 k-points, spin-polarised, light settings): 9 to 47 s each on 4 vCPUs (AMD EPYC).", "PBEsol+U relaxation (20 atoms, 60 k-points, spin-polarised, 6 steps): 26 s on 16 vCPUs (AMD EPYC).", "PBEsol+U single point with band energies, 2 runs (20 atoms, 196 k-points, spin-polarised): 36 s (bands at 37 k-points) and 52 s (bands at 134 k-points) on 16 vCPUs (AMD EPYC).", "PBEsol+U DFPT permittivity and Born charges with their ground state (20 atoms, 75 k-points, 144-point k-mesh for the field's response in a reduced basis, spin-polarised): 5.2 min on 16 vCPUs (AMD EPYC).", "phonopy, phonon spectrum and thermal properties from given force constants (10 atoms): 7 s on 4 vCPUs (AMD EPYC).", "phonopy, phonon spectrum and thermal properties from given force constants (10 atoms): 46 s on 1 vCPU (Intel Xeon).", "phonopy, phonon density of states from given force constants (10 atoms): 20 s on 1 vCPU (Intel Xeon).", "phonopy, phonon dispersion from given force constants (10 atoms): 1 s on 1 vCPU (Intel Xeon).", "Together these used 77 vCPU-hours."]}}